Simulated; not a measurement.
{"formula": "BaMgGe", "space_group": "P4/nmm", "property": "orbital make-up of the electronic states", "method": {"name": "r²SCAN, with Löwdin's projections of the states", "program": "our DFT code", "known_error": "In our tests on 61 crystals, our DFT code and VASP agreed within 0.05 eV on a centre and 1 point on a share nine times in ten, but another choice of orbitals often changes a share by 10 to 60% of itself, and typically moves a centre by 0.1 eV, or by 0.3 for an early metal's d and 0.7 for a metal's p."}, "notes": ["Our DFT code projects the states on free atoms' orbitals, made orthogonal by Löwdin's method, and our own script averages over energy, so counts and shares are approximate.", "A shell's centre is the mean energy of the middle 80% of its filled states, over all its element's atoms, and its marks are the means around their 10% and 90% points. Its count includes its share of the bonds, so a formally empty shell has one too.", "Energies are from the Fermi level, and states are counted down to −17 eV. A shell may have gaps between its marks, so its centre is a mean and needn't be a level. Weight in a distant band can pull a mark far out, and the centre too.", "Densities of states are of both spins, and are converged to about 5%, except beside narrow peaks and in dips. Those at the Fermi level are averaged over about 0.1 eV, so beside a steep edge they take in its tail.", "The rest of the states lies in shells that aren't named, such as most elements' outer s, or in no orbital, as between the atoms. Most metals' empty p shells aren't projected on, so their neighbours' counts and shares take in part of that weight.", "The empty d shell of Ba is projected on for the shares, and not for the counts.", "The d shell of Ba is wide enough to take in part of the neighbours' states, so its weight at the Fermi level can be too high.", "These states are calculated without spin–orbit coupling, which would split Ba 5p."], "caution": "The crystal's structure or ground state is in some doubt; see the notes after the results.", "structure": {"origin_choice": 2, "cell": {"a": 4.675, "c": 7.901}, "sites": [["Ba", "2c", 0.25, 0.25, 0.3378], ["Mg", "2a", 0.75, 0.25, 0], ["Ge", "2c", 0.25, 0.25, 0.7951]], "relaxed_in": "r²SCAN", "starting_structure": "a measured one from the Crystallography Open Database"}, "values": {"filled_shells": {"Ba 5p": {"electrons_per_atom": 6.0, "centre_eV": -14.17, "lower_mark_eV": -14.4, "upper_mark_eV": -14.0}, "Ge 4s": {"electrons_per_atom": 1.7, "centre_eV": -8.02, "lower_mark_eV": -8.5, "upper_mark_eV": -5.8}, "Ge 4p": {"electrons_per_atom": 4.4, "centre_eV": -1.76, "lower_mark_eV": -3.4, "upper_mark_eV": -0.7}}, "states_at_the_fermi_level_per_eV_per_atom": 0.076, "mean_states_per_eV_per_atom_in_ranges_from_the_fermi_level": {"−1.5 to 0 eV": 0.59, "−0.3 to 0 eV": 0.084, "0 to 0.3 eV": 0.065, "0 to 1.5 eV": 0.44}, "shares_at_the_fermi_level_percent": {"Ge 4p": 61, "Ba 5d": 32, "the rest": 6}, "states_at_the_fermi_level_per_eV_per_atom_of_its_element": {"Ba 5d": 0.074, "Ge 4s": 0.001, "Ge 4p": 0.14}}, "ground_state": {"method": "r²SCAN", "program": "our DFT code", "energy_above_hull_meV_per_atom": 0, "magnetic_order": "none"}, "notes_on_the_results": {"notes": ["Within 1.5 eV of the Fermi level the density of states, per eV and atom and averaged over about 0.1 eV, is highest (1.38) at −1.45 eV. It stays above half of that from −1.78 to −0.93 eV. Within 1.5 eV of the Fermi level it is lowest (0.064) at +0.15 eV.", "The remaining notes are on the crystal's structure and ground state.", "Learned potentials relaxed some other structures of this formula and put them higher, and DFT didn't calculate them, so one may still be lower."]}, "run_times": {"this_property": ["Our DFT code, r²SCAN single point with density of states, 2 runs (6 atoms, 320 k-points, 1,764-point k-mesh for the density of states): 16 to 48 s each on 4 vCPUs.", "Of these, the runs added for the analysis of the shells used 64 vCPU-seconds.", "Of these, the runs added for the analysis of the Fermi level used 3.2 vCPU-minutes."]}}